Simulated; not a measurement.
{"formula": "V2C", "space_group": "Pbcn", "property": "sound speeds, the Debye temperature, and rough estimates of the thermal conductivity", "method": {"name": "Christoffel's equation for sound, starting from the crystal as relaxed in vdW-DF3-opt2", "program": "VASP 6.6.1", "run_in": "vdW-DF3-opt2", "by_quantity": ["Debye temperature, longitudinal speed of sound, transverse speed of sound: vdW-DF3-opt2, from the elastic constants"], "in_general": "The elastic constants, from strained cells in the ground state's own method, give the speeds and the Debye temperature. Cahill's model gives the conductivity of a glass, and Slack's formula a rough one for the crystal, with no scattering calculated and the anharmonicity guessed from Poisson's ratio. In our test on 51 measured crystals, with r²SCAN's elastic constants, Slack's was typically off by a factor of 2.6, either way. The ground state's own program gives the stresses. Our own scripts fit the elastic constants to them, and apply the published formulas."}, "values": {"longitudinal_sound_speed_of_a_polycrystal_in_km/s": 8.43, "shear_sound_speed_of_a_polycrystal_in_km/s": 4.56, "Debye_mean_of_the_sound_speeds_in_km/s": 5.09, "highest_sound_speed_in_any_direction_in_km/s": 8.64, "lowest_sound_speed_in_any_direction_in_km/s": 4.16, "acoustic_impedance_of_a_polycrystal_in_MRayl": 49.4, "Debye_temperature_from_the_elastic_constants_in_K": 686, "least_lattice_thermal_conductivity_at_300_K_by_Cahill's_model_in_W/(m_K)": 1.46, "lattice_thermal_conductivity_at_300_K_by_Slack's_formula_in_W/(m_K)": null}, "structure": {"cell": {"a": 4.516, "b": 5.713, "c": 5.003}, "sites": [["V", "8d", 0.2439, 0.1176, 0.0762], ["C", "4c", 0, 0.3737, 0.25]], "relaxed_in": "vdW-DF3-opt2", "starting_structure": "a measured one from the Crystallography Open Database"}, "notes_on_the_results": {"notes": ["Sound, from the elastic constants by VASP's vdW-DF3-opt2: in a polycrystal 8.43 km/s lengthwise and 4.56 in shear, from a bulk modulus of 253 GPa, a shear modulus of 122 GPa and a density of 5.86 g/cm³. Its acoustic impedance is 49.4 MRayl.", "The three waves' speeds in km/s are 8.43, 4.85 and 4.69 along a; 8.16, 4.85 and 4.44 along b; 8.53, 4.69 and 4.44 along c. Over all directions they range from 4.16 to 8.64.", "Debye temperature: 686 K, from a mean speed of 5.09 km/s, which is over the single crystal's directions and weights the slowest waves most.", "Cahill's model gives 1.46 W/(m K) at 300 K for the conductivity that its lattice would have as a glass, which is roughly the least that it could have.", "In vdW-DF3-opt2 it is a metal, whose electrons carry and scatter heat, so Slack's estimate is left out."]}, "run_times": {"this_calculation": ["The learned potential PET-OMat, finite-difference Hessian to precondition DFT's relaxation, 6 runs (12 atoms): 8 to 10 s each on 4 vCPUs (Intel Xeon), summing to 57 s.", "VASP, vdW-DF3-opt2 relaxation in a fixed cell for the elastic constants, 6 runs (12 atoms, 1,560 k-points): from 22 min (3 steps) to 56 min (7 steps) on 16 vCPUs, summing to 3.9 h.", "Together these used 63 vCPU-hours."]}}